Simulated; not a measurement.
{"property": "binding energies and charge levels of a defect pair", "host": "bixbyite In₂O₃", "formula": "In2O3", "space_group": "Ia-3", "defect": "Mo on a site of In next to Sn on a site of In", "symbol": "Mo_In–Sn_In", "method": "The defects' values and the gaps are calculated by DFT, and not measured. The main ones are the hybrid HSE06's, with PBE0's and r²SCAN's beside them where those were obtained. The program is the DFT code, a plane-wave PAW code, at 420 eV, with one mean-value k-point in each supercell. In every functional the cell is held at r²SCAN's lattice, and the host's sites and the distances between them are r²SCAN's. At each charge r²SCAN relaxed many starts in the small cell (sites, bonds made or broken, spins and random moves), and the best of those in the main cell. HSE06 then relaxed the best few at the charges that might be stable, with further starts where a carrier might settle on one atom. PBE0, whose gap is wider, relaxed HSE06's lowest states again. Charged cells have Kumagai and Oba's correction (Phys. Rev. B 89, 195205), by our own code, with the static permittivity. Band edges are the perfect crystal's in the same functional, a hybrid's from a coarse mesh plus r²SCAN's change to a fine one, and they aren't shifted to the measured gap. As a check of the size, r²SCAN's lowest structures were relaxed again in the large cell. There is no spin–orbit coupling, dispersion term or vibrational energy. Each run's spin is collinear and fixed. Open shells with no net spin were tried only on dangling bonds in a covalent crystal, or where some moments had turned over by themselves. Holes on separate anions were mostly tried only with parallel spins, so their net spin is undecided.", "known_error": "Against 60 measured levels of pairs, most of them in Si and none a deep one in an oxide, this method's HSE06 missed by 0.09 eV on average and by at most 0.42, so close levels or spins may be in the wrong order, and 14 of the 60 came out metastable or at or beyond a band's edge. Against 18 measured binding energies HSE06 missed by 0.21 eV on average and by at most 0.74, nearly always binding too strongly. Other functionals' values weren't checked against measurements. Levels in wide-gap oxides and nitrides are probably less sure, since they move with the share of exact exchange. The large cell moved about 95% of r²SCAN's levels and bindings by 0.09 eV or less, though it tends to move a layered host's further. Searching 61 defects again, with three times the random moves, found a lower state in HSE06 for 5 of them, by 0.2 to 0.5 eV, and at 7 of 183 stable charges.", "definitions": "The two parts are nearest neighbours of their kinds of site, and an interstitial lies beside its partner or on an atom beside it. A binding energy is the separate parts' energy less the pair's, so it's positive where they attract. At a fixed charge the parts share it in the cheapest way that their counted states allow, which may leave a hole (h⁺) or an electron (e⁻) to the crystal. At a given Fermi level each has its own stable charge, and electrons come and go at that level. A neutral defect is the lowest of its neutral state and its charged ones with their carriers given to the crystal, at the band's edge or self-trapped. Each charge has the lowest sites, shape and spin that were found for it, so a level may join states on unlike sites. Levels are thermodynamic. Stable charges, structures and unlabelled values are HSE06's. A level at or just beyond an edge is of a localised state, and may lie inside the real gap, above all where HSE06's is too narrow. Another functional's values are for the same charges, from its own valence band, and may lie outside its own gap. They're left out where no such state was obtained in it, or its lowest isn't counted. A state isn't counted if a carrier has over 30% of its weight spread on the far half of the atoms, so shallow, hydrogen-like levels are missing, and such a donor or acceptor shows as charged across the gap. Nor is one in which the host breaks down at an extreme charge, by joining its anions with more holes than the parts bring or by further atoms leaving their sites, though most that have a milder charge's shape do count, as do most pairs with v_O at +2. Such states weren't searched in full. A state's energy is its cell's less the perfect cell's, with its electrons exchanged at the valence band's top and no reservoir for its atoms. Its nearest atoms are in Å from its middle. An atom's moment is the spin in its share of the cell, which can be a neighbour's dangling bond's. A small v is a vacancy.", "band_gap_eV": {"HSE06": 2.6, "PBE0": 3.3, "r2SCAN": 1.66}, "binding_energies": {"at_fixed_charge": [{"reaction": "Mo_In(+3) + Sn_In(+1) → Mo_In–Sn_In(+4)", "binding_eV": {"HSE06": -1.01, "PBE0": -1.01, "r2SCAN": -1.0, "r2SCAN_in_the_large_cell": -1.01}}, {"reaction": "Mo_In(+2) + Sn_In(+1) → Mo_In–Sn_In(+3)", "binding_eV": {"HSE06": -0.66, "PBE0": -0.66, "r2SCAN": -0.67, "r2SCAN_in_the_large_cell": -0.67}}, {"reaction": "Mo_In(+1) + Sn_In(+1) → Mo_In–Sn_In(+2)", "binding_eV": {"HSE06": -0.39, "PBE0": -0.39, "r2SCAN": -0.35, "r2SCAN_in_the_large_cell": -0.35}}], "by_fermi_level_in_HSE06": [{"fermi_level": "the host's own trapped hole's", "reaction": "Mo_In(+3) + Sn_In(+1) → Mo_In–Sn_In(+4)", "binding_eV": {"HSE06": -1.01}}, {"fermi_level": "mid-gap", "reaction": "Mo_In(+3) + Sn_In(+1) + e⁻ → Mo_In–Sn_In(+3)", "binding_eV": {"HSE06": -0.98}}, {"fermi_level": "the conduction band's bottom", "reaction": "Mo_In(+1) + Sn_In(+1) → Mo_In–Sn_In(+2)", "binding_eV": {"HSE06": -0.39}}], "between_neutral_defects_in_HSE06": {"binding_eV": {"HSE06": -0.39}, "with_their_carriers_in_the_crystal": ["Mo_In–Sn_In(+2)", "Mo_In(+1)", "Sn_In(+1)"]}}, "stable_charges_in_HSE06": [4, 3, 2], "charge_transition_levels": [{"transition": "(+4/+3)", "above_valence_band_eV": {"HSE06": 1.27, "PBE0": 1.64, "r2SCAN": 0.74, "r2SCAN_in_the_large_cell": 0.74}, "below_conduction_band_in_HSE06_eV": 1.33}, {"transition": "(+3/+2)", "above_valence_band_eV": {"HSE06": 2.04, "PBE0": 2.41, "r2SCAN": 1.39, "r2SCAN_in_the_large_cell": 1.39}, "below_conduction_band_in_HSE06_eV": 0.56}], "levels_at_or_just_beyond_an_edge_in_HSE06": [{"transition": "(+2/+1)", "above_valence_band_eV": {"HSE06": 2.68, "PBE0": 3.06, "r2SCAN": 2.1}, "below_conduction_band_in_HSE06_eV": -0.08, "below_conduction_band_in_PBE0_eV": 0.24}], "parts_alone": {"Mo_In": {"stable_charges_in_HSE06": [3, 2, 1], "charge_transition_levels": [{"transition": "(+3/+2)", "above_valence_band_eV": {"HSE06": 1.62, "PBE0": 1.98, "r2SCAN": 1.06, "r2SCAN_in_the_large_cell": 1.08}, "below_conduction_band_in_HSE06_eV": 0.99}, {"transition": "(+2/+1)", "above_valence_band_eV": {"HSE06": 2.31, "PBE0": 2.69, "r2SCAN": 1.7, "r2SCAN_in_the_large_cell": 1.71}, "below_conduction_band_in_HSE06_eV": 0.29}]}, "Sn_In": {"stable_charges_in_HSE06": [1], "charge_transition_levels": []}}, "states": [{"method": "HSE06", "charge": 4, "stable_for_fermi_levels_eV": [0.0, 1.27], "net_spin_μB": 0, "structure": "One Mo lies on a 6-fold site of In, with 6 O at 1.81 to 2.16 Å. One Sn lies on a 6-fold site of In, with 6 O at 2.05 to 2.22 Å. Those two atoms are 3.80 Å apart.", "energy_eV": {"HSE06": 208.614}, "of_which_Kumagai_Oba_correction_eV": 2.261, "nearest_atoms": ["Mo -1.41 0.00 -1.27", "Sn 1.41 0.00 1.27", "O -0.06 0.79 -2.19", "O -1.98 -1.14 -2.57", "O -2.05 1.12 0.04", "O -0.05 -0.78 -0.20", "O 2.69 0.87 2.62", "O 0.48 -1.38 2.50", "O 2.67 -1.35 0.35", "O 2.28 1.33 -0.05", "O 0.00 1.28 2.11", "O -2.61 1.33 -2.41", "O -2.61 -1.39 -0.14"], "next_state_found": {"method": "HSE06", "higher_by_eV": {"HSE06": 0.08}, "net_spin_μB": 0, "structure": "One Mo lies on a 6-fold site of In, with 6 O at 1.78 to 2.24 Å. One Sn lies on a 6-fold site of In, with 6 O at 2.02 to 2.26 Å. Those two atoms are 3.39 Å apart."}}, {"method": "HSE06", "charge": 3, "stable_for_fermi_levels_eV": [1.27, 2.04], "net_spin_μB": 1, "structure": "One Sn lies on a 6-fold site of In, with 6 O at 2.07 to 2.17 Å. One Mo lies on a 6-fold site of In, with 6 O at 1.84 to 2.19 Å. Those two atoms are 3.80 Å apart. Its largest moments, in μB, are 0.81 on Mo.", "energy_eV": {"HSE06": 209.888}, "of_which_Kumagai_Oba_correction_eV": 1.292, "nearest_atoms": ["Sn 1.41 0.00 1.27", "Mo -1.41 0.00 -1.27", "O -1.94 -1.18 -2.58", "O -2.01 1.16 0.08", "O -0.04 0.90 -2.30", "O -0.01 -0.83 -0.15", "O 0.51 -1.38 2.53", "O 2.71 0.87 2.62", "O 2.71 -1.34 0.37", "O 2.29 1.34 -0.04", "O 0.03 1.29 2.14", "O -2.66 1.33 -2.42", "O -2.65 -1.38 -0.11"], "next_state_found": {"method": "HSE06", "higher_by_eV": {"HSE06": 0.06}, "net_spin_μB": 1, "structure": "One Mo lies on a 6-fold site of In, with 6 O at 1.85 to 2.24 Å. One Sn lies on a 6-fold site of In, with 6 O at 2.03 to 2.19 Å. Those two atoms are 3.37 Å apart. Its largest moments, in μB, are 0.80 on Mo."}}, {"method": "HSE06", "charge": 2, "stable_for_fermi_levels_eV": [2.04, 2.6], "net_spin_μB": 2, "structure": "One Mo lies on a 6-fold site of In, with 6 O at 1.97 to 2.22 Å. One Sn lies on a 6-fold site of In, with 6 O at 2.05 to 2.16 Å. Those two atoms are 3.36 Å apart. Its largest moments, in μB, are 1.59 on Mo.", "energy_eV": {"HSE06": 211.929}, "of_which_Kumagai_Oba_correction_eV": 0.602, "nearest_atoms": ["Mo -0.16 -1.09 1.27", "Sn 0.16 1.09 -1.27", "O 1.27 -1.97 2.29", "O -0.86 0.16 2.67", "O -0.86 -2.28 -0.17", "O 1.25 -0.13 0.13", "O -0.90 2.58 -2.19", "O 1.24 2.56 -0.34", "O 1.67 0.41 -2.54", "O -1.32 0.36 0.06", "O -0.98 -0.10 -2.62", "O -1.36 -2.44 2.42"], "next_state_found": {"method": "HSE06", "higher_by_eV": {"HSE06": 0.05}, "net_spin_μB": 2, "structure": "One Mo lies on a 6-fold site of In, with 6 O at 1.98 to 2.19 Å. One Sn lies on a 6-fold site of In, with 6 O at 2.04 to 2.21 Å. Those two atoms are 3.37 Å apart. Its largest moments, in μB, are 1.59 on Mo."}}, {"method": "HSE06", "charge": 1, "stable_for_fermi_levels_eV": null, "net_spin_μB": 3, "structure": "One Sn lies on a 6-fold site of In, with 6 O at 2.05 to 2.14 Å. One Mo lies on a 6-fold site of In, with 6 O at 2.12 to 2.19 Å. Those two atoms are 3.83 Å apart. Its largest moments, in μB, are 2.46 on Mo.", "energy_eV": {"HSE06": 214.612}, "of_which_Kumagai_Oba_correction_eV": 0.164}], "search": {"charges_tried": [0, 1, 2, 3, 4, 5], "r2SCAN_relaxations_in_the_small_cell": 342, "r2SCAN_relaxations_in_the_main_cell": 21, "HSE06_relaxations": 10}, "host_crystal": {"lattice": "relaxed in r²SCAN", "primitive_cell_Å": ["5.0785 5.0785 5.0785", "5.0785 -5.0785 -5.0785", "-5.0785 5.0785 -5.0785"], "atoms_Å": ["In 0.0000 0.0000 0.0000", "In 0.0000 5.0785 0.0000", "In 0.0000 0.0000 -5.0785", "In 5.0785 0.0000 0.0000", "In -2.1945 5.0785 -2.5393", "In 7.2731 0.0000 -2.5393", "In 2.1945 0.0000 -2.5393", "In 2.8840 5.0785 -2.5393", "In 2.5393 2.8840 0.0000", "In 2.5393 2.1945 -5.0785", "In 7.6178 2.1945 0.0000", "In -2.5393 2.8840 -5.0785", "In 0.0000 2.5393 -7.2731", "In 5.0785 2.5393 2.1945", "In 5.0785 2.5393 -2.8840", "In 0.0000 2.5393 -2.1945", "O 0.9685 1.4232 -3.7361", "O 4.1100 3.6553 -1.3424", "O -0.9685 3.6553 -3.7361", "O 6.0471 1.4232 -1.3424", "O 0.9685 8.7339 -1.3424", "O 4.1100 -3.6553 -3.7361", "O -0.9685 6.5017 -1.3424", "O 6.0471 -1.4232 -3.7361", "O 1.3424 6.0471 -3.6553", "O 3.7361 -0.9685 -1.4232", "O 1.3424 4.1100 -1.4232", "O 3.7361 0.9685 -3.6553", "O 3.7361 6.0471 3.6553", "O 1.3424 -0.9685 -8.7339", "O 3.7361 4.1100 1.4232", "O 1.3424 0.9685 -6.5017", "O 1.4232 6.4210 0.9685", "O 3.6553 -1.3424 -6.0471", "O 3.6553 6.4210 -0.9685", "O 1.4232 -1.3424 -4.1100", "O 3.6553 3.7361 -4.1100", "O 1.4232 1.3424 -0.9685", "O 1.4232 3.7361 -6.0471", "O 3.6553 1.3424 0.9685"], "static_permittivity_in_r2SCAN_xx_yy_zz": [10.5, 10.5, 10.5], "supercells": {"small": {"atoms": 80, "nearest_image_Å": 10.2}, "main": {"atoms": 160, "nearest_image_Å": 14.4, "matrix": [[-1, 1, 0], [-1, -1, -2], [-1, -2, -1]], "k_point": [-0.02, 0.52, -0.25]}, "large": {"atoms": 320, "nearest_image_Å": 17.6}}}, "notes_on_the_results": {"notes_with_values_in_HSE06_unless_they_name_another_method": ["In HSE06 the host traps a hole by itself, 0.11 eV from the band's edge, so a further one that a defect holds no more than 0.05 eV deeper isn't counted."]}, "run_times": ["search of many r²SCAN relaxations, four at a time, in the small cell, 11 runs (80 atoms): 448 to 2,874 s each on 16 vCPUs (AMD EPYC).", "r²SCAN relaxation, in the main cell, 22 runs: 64 to 400 s each on 8 vCPUs (AMD EPYC, Intel Xeon).", "HSE06 band edges, in the primitive cell (40 atoms): 15 s on 32 vCPUs (AMD EPYC).", "r²SCAN band edges, in the primitive cell, 2 runs (40 atoms): 7 to 12 s each on 32 vCPUs (AMD EPYC).", "HSE06 relaxation, in the main cell, 11 runs: 6 to 18 s each on one H100.", "r²SCAN relaxation, in the large cell: 54 s on 32 vCPUs (AMD EPYC).", "r²SCAN relaxation, in the large cell, 4 runs: 8 to 20 s each on one H100.", "PBE0 relaxation, in the main cell, 5 runs: 6 to 11 s each on one H100.", "PBE0 band edges, in the primitive cell (40 atoms): 12 s on 32 vCPUs (AMD EPYC)."]}